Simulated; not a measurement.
{"formula": "Y5Mg4Hf", "space_group": "P4/mmm", "property": "electric field gradients and quadrupole couplings", "method": {"name": "r²SCAN", "program": "dft", "known_error": "In our tests on 74 crystals, none a known magnet or with a U, 83 quadrupole couplings lay typically 10% from the measured ones, but small ones can be far off, and in four salts with nearly degenerate d orbitals Fe's Mössbauer splittings were mostly 1.6 to 3 times too large."}, "notes": ["The gradients are for atoms at rest. Vzz is the tensor's principal value of largest size. A coupling is the size of eQVzz/h, for the isotope's tabulated quadrupole moment Q (Stone, IAEA, INDC(NDS)-0833, 2021). A site's number counts its element's sites in the structure's order.", "Spin–orbit coupling is left out, which can move the gradients at and beside Hf. In our tests it moved some heavy elements' by next to nothing, and Bi's in Bi₂Se₃ by over half.", "The gradients are those of the magnetic state, whose order, uneven filling of the orbitals or slight distortion can give a site a gradient or an asymmetry that the structure's symmetry forbids. Where it makes a site's atoms differ, the largest is given. An NQR line leaves out the hyperfine field of that order, which would split it."], "caution": "Some of these results are doubtful; see the notes after them.", "structure": {"cell": {"a": 3.609, "c": 21.162}, "sites": [["Y", "1a", 0, 0, 0], ["Y", "2g", 0, 0, 0.1938], ["Y", "2g", 0, 0, 0.3987], ["Mg", "2h", 0.5, 0.5, 0.0971], ["Mg", "2h", 0.5, 0.5, 0.2939], ["Hf", "1d", 0.5, 0.5, 0.5]], "relaxed_in": "r²SCAN", "starting_structure": "a calculated one from the Alexandria database"}, "values": {"sites": {"Y1": {"Vzz_1e21_V_per_m2": -1.08, "asymmetry": 0.0}, "Y2": {"Vzz_1e21_V_per_m2": -0.76, "asymmetry": 0.0}, "Y3": {"Vzz_1e21_V_per_m2": -3.09, "asymmetry": 0.0}, "Mg1": {"Vzz_1e21_V_per_m2": 0.03}, "Mg2": {"Vzz_1e21_V_per_m2": -0.37, "asymmetry": 0.0, "Vzz_axis": "along c", "isotope": "25Mg", "quadrupole_coupling_size_MHz": 1.78, "highest_NQR_line_MHz": 0.535}, "Hf": {"Vzz_1e21_V_per_m2": 10.7, "asymmetry": 0.0, "isotope": "177Hf", "quadrupole_coupling_size_MHz": 874, "highest_NQR_line_MHz": 187}}}, "ground_state": {"method": "r²SCAN", "program": "dft", "energy_above_hull_meV_per_atom": 62, "magnetic_order": "ferromagnetic", "kind_of_order_is_decided_in_this_method": false}, "notes_on_the_results": {"notes": ["At Mg1, a coarser mesh of k-points changes the gradient by 23%.", "At Y1, Y2, Y3 and Hf, a coarser mesh of k-points may change the gradient by up to a quarter, or by 0.04 × 10²¹ V/m² where it is small.", "At Mg1 the asymmetry comes out as 0.00, with Vzz along c, and 25Mg's coupling and highest NQR line as 0.122 and 0.037 MHz. Only Vzz is given as a value, and it shows only that the gradient is near zero, since in a metal so small a one may be mostly the k-mesh's noise.", "The remaining notes are on the crystal's structure and ground state.", "The magnetic order is undecided, since the lowest states are too close to rank with confidence. DFT often gives a metal weak moments that the real one lacks, so this one's may not be real."]}, "run_times": {"this_property": ["r²SCAN single point with electric field gradients, 2 runs (10 atoms, spin-polarised): 39 s (676 k-points) and 55 s (1,536 k-points) on 16 vCPUs (AMD EPYC)."]}}